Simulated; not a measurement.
{"formula": "CaAg3O4", "space_group": "Pm-3n", "property": "optical response and colour of a metal", "method": {"name": "r²SCAN", "program": "dft", "known_error": "In our tests on 21 metals, its reflectance near 633 nm missed the measured one by 4 percentage points in the median, but by 19 to 28 in copper, TiN and AuAl₂, and in an earlier test by 38 in VN."}, "notes": ["The spectrum is that of independent particles, without local fields or spin–orbit coupling. The free electrons' damping isn't calculated, but taken as 0.1 eV. The transitions between bands are smeared by 0.1 eV, and their lifetimes, which would smooth peaks and dips, are left out.", "A reflectance is a flat surface's at normal incidence, and the colour is that of its mirror reflection in daylight. They and ε are means over polarisations. The film is free-standing and has that mean ε, and the sunlight is AM1.5G. The sphere is far smaller than the wavelength, and a value for a range is a mean over photon energy. The dip is the lowest clear local minimum from 390 to 750 nm, and its place is only rough.", "r²SCAN puts the filled d bands of Ag too high, so any transitions from them begin too low, in a true metal by some tenths of an eV.", "The lowest plasmon is taken as the first energy at which ε₁ rises through zero with an ε₂ under 2, or under 5 if that zero is sharp. The strongest peak of energy loss can lie far higher."], "caution": "The crystal's structure or ground state is in some doubt; see the notes after the results.", "structure": {"cell": {"a": 5.98}, "sites": [["Ag", "6c", 0.25, 0, 0.5], ["Ca", "2a", 0, 0, 0], ["O", "8e", 0.25, 0.25, 0.25]], "relaxed_in": "r²SCAN", "starting_structure": "a calculated one, made by putting other elements into a structure from the Materials Project or the Crystallography Open Database and relaxing it with the learned potential PET-OMat"}, "values": {"unscreened_plasma_energy_of_free_electrons_eV": 2.99, "lowest_plasmon_eV": 1.75, "interband_onset_eV": null, "width_of_clear_window_above_plasmon_eV": 0.23, "reflectance_percent": {"450 nm": 16, "550 nm": 24, "633 nm": 9, "650 nm": 6}, "permittivity_at_633_nm": {"ε1": 3.1, "ε2": 0.94}, "dip_in_reflectance": {"wavelength_nm": 680, "reflectance_percent": 2}, "interband_ε2": {"0.5 eV": 53, "0.75 eV": 9.0, "1 eV": 11, "1.25 eV": 6.9, "1.5 eV": 1.5, "2 eV": 1.1, "3 eV": 7.2, "5 eV": 4.9}, "colour_CIELAB": {"L*": 53, "a*": -23, "b*": 4, "C*": 23}, "sunlight_absorbed_by_an_opaque_piece_percent": 55, "daylight_through_a_10_nm_film_percent": 66, "absorption_of_a_small_sphere_in_water_um2_per_um3": {"400 to 700 nm": 14, "700 to 1350 nm": 28}, "mean_interband_ε2_from_800_to_2500_nm": 12}, "ground_state": {"method": "r²SCAN", "program": "dft", "energy_above_hull_meV_per_atom": 12, "magnetic_order": "none"}, "notes_on_the_results": {"notes": ["With the transitions between bands, the lowest plasmon lies at 1.75 eV, where the mean ε₁ rises through zero and ε₂, with the free electrons' part, is 0.67.", "Up to 8 eV, the mean ε₂ of the transitions between bands has local peaks of 6.3 at 2.4 eV, 7.3 at 3.1 eV and 5.4 at 5.1 eV. It is already over 1 at 0.3 eV, the lowest energy that is looked at, so no onset is given. But it falls under 1 higher up. Counting only energies below 5 eV, it stays there longest from 1.60 eV, and that stretch ends at 1.98 eV. It stays under 1 from the plasmon up to 1.98 eV, which is a clear window of 0.23 eV.", "Between 0.5 and 5 eV, a small sphere of it in water absorbs with its most prominent peak at 1.56 eV, where its cross-section for each volume is 115 μm² per μm³ and ε is −3.2 + 1.4i. The sphere's plasmon needs ε₁ near −3.5 and a small ε₂.", "The remaining notes are on the crystal's structure and ground state.", "By the formula's charges, there are holes on its Ag or its anions, which r²SCAN may spread too far. So the real crystal may have moments or a gap, as most other salts with such holes do in our calculations."]}, "run_times": {"this_property": ["r²SCAN single point with independent-particle optics (16 atoms, 250 k-points, 171 bands, k·p interpolation between the k-points): 61 s on 4 vCPUs (AMD EPYC)."]}}